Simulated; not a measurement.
{"formula": "BaAg2SiTe2Se2", "space_group": "Fmm2", "property": "refractive index and optical absorption", "method": {"name": "r²SCAN+rVV10 by independent particles, moved to HSE06's gap, without excitons, local fields, phonons or spin–orbit coupling", "program": "dft", "known_error": "In our tests on 54 crystals with direct gaps over 1.2 eV, it missed the refractive index measured below the gap by 3% on average, while Abbe numbers were about a quarter too high, and absorption near the edge was often only half the measured."}, "notes": ["If p, d or f levels of Te form a band edge, spin–orbit coupling mixes them, which can brighten a weak or forbidden transition, though not one that parity forbids, and can shrink the spread between polarisations.", "The onsets share the error of HSE06's gap. In our tests on 80 compounds of Cu or Ag, HSE06 missed the measured gap by 0.35 eV on average, and was usually too narrow.", "Coordinates of k are in the reciprocal axes of the conventional cell.", "The remaining notes are on the crystal's structure and ground state.", "r²SCAN+rVV10 puts Cu's and Ag's filled d levels too high, so such a compound's gap is typically 0.6 to 1.1 eV too narrow, and can close."], "caution": "Some of these results are doubtful; see the notes after them.", "values": {"refractive_index_at_long_wavelengths": 2.71, "electronic_permittivity": 7.32, "refractive_index_at_589_nm": 3.05, "refractive_index_at_589_nm_by_polarisation": {"along a": 3.06, "along b": 3.23, "along c": 2.84}, "birefringence_at_long_wavelengths": 0.262, "birefringence_at_589_nm": 0.396, "abbe_number": null, "onset_of_direct_absorption_at_1_per_μm_eV": 2.21, "onset_above_band_gap_eV": 0.99, "onset_of_direct_absorption_at_10_per_μm_eV": 2.8, "direct_absorption_at_589_nm_per_μm": 0.47, "efficiency_of_an_ideal_solar_cell_0.5_μm_thick_by_direct_absorption_percent": 10.6}, "structure": {"cell": {"a": 10.083, "b": 10.691, "c": 8.472}, "sites": [["Ag", "8b", 0.25, 0.25, 0], ["Ba", "4a", 0, 0, 0.2332], ["Si", "4a", 0, 0, 0.7167], ["Te", "8c", 0, 0.194, 0.8845], ["Se", "8d", 0.1884, 0, 0.5708]], "relaxed_in": "r²SCAN+rVV10", "starting_structure": "a calculated one from the Open Quantum Materials Database"}, "ground_state": {"method": "r²SCAN+rVV10", "program": "dft", "energy_above_hull_meV_per_atom": 45, "magnetic_order": "none"}, "notes_on_the_results": {"notes": ["Every transition is moved up by 0.46 eV, which makes the least direct gap 1.28 eV, as in HSE06. The band gap in HSE06 is 1.22 eV, and without phonons nothing is absorbed between the two.", "The transition across r²SCAN+rVV10's least direct gap, at the zone-boundary point k = (0, 0, 1), is forbidden or nearly so: its Kane energy 2|p|²/m is under 0.01 eV. The first transition at that point whose mean Kane energy is 1 eV or more lies 1.93 eV higher.", "Direct absorption that is under 1 per μm, but can still matter in a thick piece, begins at the least direct gap of 1.28 eV.", "Some polarisation reaches 1 per μm at 2.13 eV, and at 2.44 eV all of them do, a spread of 0.31 eV. By axis, it is first reached at 2.44 eV along a, 2.13 eV along b and 2.22 eV along c.", "Up to 8 eV, the mean ε₂, smoothed by 0.1 eV, has peaks of 9.8 at 4.4 eV and 10 at 5.5 eV.", "Light of 589 nm lies above the direct gap, so the index there is the real part of a complex one, which we haven't tested and which can change fast with the wavelength. The mean index rises by 0.3299 from 656 to 486 nm, for an Abbe number of 6.2, which doesn't count, since the crystal absorbs at or near those wavelengths.", "Sunlight (AM1.5G) offers 38.9 mA/cm² above the band gap of 1.22 eV, of which a film 500 nm thick on a mirror, with no reflection at its front, absorbs 12.8 by direct transitions. With only the radiative loss of a perfect absorber with that gap, a film's efficiency would be 10.6%."]}, "run_times": {"this_property": ["HSE06 single point, 2 runs (8 atoms, 4×4×4 k-mesh): 19 to 21 s each on 16 vCPUs (AMD EPYC).", "r²SCAN+rVV10 single point with independent-particle optics (8 atoms, 192 k-points, 48-point k-mesh for the optics, 104 bands, k·p interpolation between the k-points): 42 s on 4 vCPUs (AMD EPYC).", "r²SCAN+rVV10 single point with independent-particle optics (8 atoms, 192 k-points, 1 k-point for the optics, 19 empty bands): 38 s on 4 vCPUs (AMD EPYC).", "Together these used 16 vCPU-minutes."]}}